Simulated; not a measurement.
{"title": "HBr splitting its H–Br bond, from starts over In and PH, on bare InP(110) (after 1 HBr)", "sort": "an anion's further protonation", "process": "chemical etching, by neutral molecules or atoms in a vacuum, with no ions, light or solvent", "equation": "*PH + HBr(g) → Br (on 1 In) + *PH–H", "notation": "A star marks an atom that is bound to the rest of the solid, a dot a dangling bond, and (g) one molecule or atom in the gas. A cation is written with every halogen that touches it, shared ones included, and without its other anions, so that isn't its valence.", "surface": "bare InP(110). The surface had already been through *In + *P + HBr(g) → *In–Br + *P–H. Each earlier step gave the lowest such product that a search found, whatever its barrier.", "molecules": ["HBr, hydrogen bromide"], "series": [{"series": "A molecule parts over two of the surface's atoms (the etchant: HBr; the proton's relay: none; the earlier steps: 1 × HBr on one anion; the atoms to which its halves are drawn: a cation and PH)", "what_changes": "the surface and its site", "here": "bare InP(110); In and PH"}, {"series": "A molecule parts over two of the surface's atoms (the etchant: HX; the proton's relay: none; the surface: bare InP(110); the earlier steps: 1 × HX on one P; the atoms to which its halves are drawn: In and PH)", "what_changes": "the halogen X", "here": "Br"}], "method": {"slab": "The slab was cut from the bulk crystal, with 5 atomic layers and a bare, relaxed back. The lowest 2 are held. For this record DFT relaxed all but the 24 held atoms of the slab's 62 (In₃₀P₃₀HBr), in a periodic cell of 12.49 by 11.77 Å at 90° (1.47 nm²) that is 25 Å high.", "dft": "Plane-wave PAW DFT, with a cutoff of 510 eV (around which the plane waves fade out), a 2×2 mesh of k-points shifted from Γ by 0.5 and 0.5 of a step, Gaussian smearing of 0.01 eV and a dipole correction. Each gas is one molecule in a box, at the same cutoff. Structures were converged on r²SCAN+rVV10's own forces, to 0.03 eV/Å unless a doubt says otherwise, by our optimiser, in which a learned potential only chooses the next point. Each energy is then a single point with a search for lower electronic states, magnetic ones included. The values in HSE06-D3(BJ), rev-vdW-DF2, RPBE and ωB97M-V are such single points on r²SCAN+rVV10's structures, and not those methods' own minima or saddles. RPBE has no dispersion term, so can put a state that dispersion binds, as it does a large adsorbed molecule, far too high.", "search": "Paths were searched with the potential PET-MAD (PET-MAD-S 1.6, learned from r²SCAN without spin), with D3(BJ) added. From 3 choices of reacting atoms it relaxed 287 poses with the bonds half made, tried to climb from 5 of them to saddles, and drove the bonds from 30 other starts, and found 9 paths, repeats included. 4 of the lowest paths were then tried in DFT. A path, or another reaction altogether, may exist. Beside those counts, a second search from 23 new starts, with another learned potential, offered DFT two further paths.", "zero_point_terms": "They are harmonic, from the vibrations of 9 atoms at and around the reacting bonds, with all the others held.", "warnings": "The optimiser's points go through the program's interface for dynamics, which can warn of a trajectory's energy whenever the search jumps to an unrelated structure. A real change of electronic state at a given structure shows against its single point, and is then listed as a doubt."}, "known_errors": ["This sort of step hasn't been checked against measurements. Where 17 saddles from the same search were set against experiments, mostly for small molecules on silicon and metals, r²SCAN+rVV10's energy from the gas was off by 0.38 eV on average (70% of their mean size), and too low in 16.", "In a random 44 steps with a whole barrier, a harder search from another seed moved that by a mean 0.04 eV (3%), and lowered no highest saddle by over 0.05 eV, but in two it found only a barrier 0.3 or 0.5 eV (5 or 48%) higher. Of eight with a partial or stray path, it lowered one by 1.05 eV (75% of those barriers' mean). Of 11 with no barrier, it gave a saddle in one. ", "Energies are electronic ones, extrapolated to no smearing, with no zero-point, thermal or entropy terms and no spin–orbit coupling. They hold for this slab and coverage, and the slab's size wasn't varied for this case.", "A surface that earlier steps prepared may not be in its lowest form. "], "doubts": ["Some of these results are doubtful; see the notes after them."], "reacting_bonds": {"mechanism_searched": "The molecule's Br is drawn towards In, but may end elsewhere. Its H goes to PH.", "where_the_product's_search_began": "over two bonded atoms", "bonds_to_form": ["P55–H64"], "bonds_to_break": ["Br63–H64"], "pairs_that_the_search_drew_together": ["In51–Br63"], "bonds_free_to_break_or_stay": ["In51–P55"]}, "outcome": "No path for this step was found, so the barrier is unknown. The search ended thus: “It reacted in another way first.” The product is the lowest that a separate search with the potential found, relaxed by DFT. That was the first search's, and a lower one was then found. The lowest product found is Br (on 3 In) + *PH–H.", "values": [{"quantity": "barrier", "definition": "No path was found.", "eV": null}, {"quantity": "reaction energy", "definition": "The energy of the surface after the step less that of the reactants apart. It's negative where the step releases energy.", "eV": {"r²SCAN+rVV10": -0.79, "HSE06-D3(BJ)": -0.83, "rev-vdW-DF2": -0.69, "RPBE": -0.28, "ωB97M-V": -0.83}, "agreement": "The slab's 4 methods with dispersion agree on the sign, and span 0.14 eV, or 18% of r²SCAN+rVV10's value. RPBE, without dispersion, has the same sign as r²SCAN+rVV10.", "zero_point_term_to_add_eV": {"r²SCAN+rVV10": 0.07}}, {"quantity": "reaction energy to the lowest product found", "definition": "The energy of the same bond's splitting, to the lowest product found, which was built from another halogen's product of this step, and relaxed by DFT. No path to that product was calculated. This case's series take this value. Its route or site: over two bonded atoms. In it In51 is bonded to P55, P57, P45 and Br63; P55 is bonded to H62, H64 and In51; Br63 is bonded to In40, In49 and In51; H64 is bonded to P55. The lowest product also has In40–P55 and In49–P55 parted, which its energy includes.", "eV": {"r²SCAN+rVV10": -1.11, "HSE06-D3(BJ)": -1.07, "rev-vdW-DF2": -1.03, "RPBE": -0.64, "ωB97M-V": -1.16}, "agreement": "The slab's 4 methods with dispersion agree on the sign, and span 0.13 eV, or 12% of r²SCAN+rVV10's value. RPBE, without dispersion, has the same sign as r²SCAN+rVV10."}], "states": {"about": "All of these are r²SCAN+rVV10's, unless a key names another method. An atom's number is its place in the cell, and a bonded neighbour is any atom within about 1.3 times the sum of the covalent radii, which at a saddle can be a mere contact. Energies count from the surface before the step, with any arriving gas far away. Stiff vibrations are the harmonic ones above 1300 cm⁻¹, of the atoms around the reacting bonds alone. A slab's gap and edges are those of the whole thin slab at its k-points, surface states and underside included, so they aren't the material's own. Those points omit Γ, so they can overstate even the slab's gap, and serve only to compare states. Where a molecule has no bound empty level, its LUMO is a state of its box. The dipole is the whole cell's, and is positive where its positive end is on top.", "in_order": [{"state": "the surface before the step", "is": "a minimum", "lengths_Å": {"In51–P55": 2.54}, "stiff_vibrations_per_cm": [2400], "bonded_neighbours_Å": {"In51": "P57 2.46, P45 2.49, P55 2.54", "P55": "H62 1.42, In51 2.54, In40 2.57, In49 2.63"}, "bader_charges_e": {"In51": 0.9, "P55": -0.15}, "gap_eV": {"r²SCAN+rVV10": 1.88, "HSE06-D3(BJ)": 2.28}, "band_edges_from_the_vacuum_eV": {"r²SCAN+rVV10": {"highest_filled": -5.92, "lowest_empty": -4.04}, "HSE06-D3(BJ)": {"highest_filled": -6.14, "lowest_empty": -3.87}}, "dipole_e_Å": -0.23}, {"state": "the arriving gas", "is": "a molecule of HBr", "lengths_Å": {"Br63–H64": 1.42}, "stiff_vibrations_per_cm": [2637], "bonded_neighbours_Å": {"Br63": "H64 1.42", "H64": "Br63 1.42"}, "bader_charges_e": {"Br63": -0.13, "H64": 0.13}, "homo_lumo_gap_eV": {"r²SCAN+rVV10": 6.8, "HSE06-D3(BJ)": 7.31}}, {"state": "the surface after the step", "is": "a minimum", "energy_eV": -0.79, "lengths_Å": {"P55–H64": 1.42, "Br63–H64": 3.12, "In51–Br63": 2.48, "In51–P55": 3.7}, "stiff_vibrations_per_cm": [2378, 2426], "bonded_neighbours_Å": {"In51": "P57 2.46, P45 2.49, Br63 2.48", "P55": "H62 1.41, H64 1.42, In40 2.59, In49 2.64", "Br63": "In51 2.48", "H64": "P55 1.42"}, "bader_charges_e": {"In51": 1.02, "P55": 0.67, "Br63": -0.52, "H64": -0.5, "sum over the atoms from the gas": -1.02}, "gap_eV": {"r²SCAN+rVV10": 1.88, "HSE06-D3(BJ)": 2.28}, "band_edges_from_the_vacuum_eV": {"r²SCAN+rVV10": {"highest_filled": -6.13, "lowest_empty": -4.26}, "HSE06-D3(BJ)": {"highest_filled": -6.38, "lowest_empty": -4.1}}, "dipole_e_Å": -0.42}]}, "structures": {"about": "Positions in Å of the reacting groups and the atoms that hold them, with the vacuum along +z. The minima and saddles are r²SCAN+rVV10's. The slab is periodic in its plane, so two bonded atoms may be printed a cell apart.", "the surface before the step": "In40 6.22 3.00 12.41; P45 8.33 -1.52 12.44; In49 3.94 0.05 14.55; In51 8.50 0.32 14.12; P55 6.21 1.36 14.40; P57 10.43 1.69 14.81; H62 6.35 2.23 15.52", "the surface after the step": "In40 6.25 3.04 12.38; P45 8.31 -1.52 12.43; In49 3.84 -0.01 14.58; In51 8.99 -0.27 14.47; P55 5.85 1.69 14.55; P57 10.43 1.70 14.81; H62 5.51 2.69 15.49; Br63 8.13 -1.33 16.55; H64 7.04 1.27 15.19"}, "notes_on_the_results": {"doubts": ["One of the potential's lowest adsorbed complexes reacted as DFT relaxed it, by this step or another, so there may be a way with no barrier."]}, "run_times": ["search for the lowest product with the learned potential PET-MAD and D3(BJ), 2 runs (62 to 64 atoms): 93 to 201 s each on 16 vCPUs (AMD EPYC, Intel Xeon).", "r²SCAN+rVV10 relaxation, with the learned potential PET-MAD choosing the steps, 10 runs (60 to 64 atoms): 28 to 273 s each on 16 vCPUs (AMD EPYC, AMD EPYC 9755, Intel Xeon).", "r²SCAN+rVV10 single point, with a search for lower electronic states, 10 runs (60 to 64 atoms): 65 to 188 s each on 16 vCPUs (AMD EPYC, AMD EPYC 9755, Intel Xeon).", "r²SCAN+rVV10 relaxation of a molecule in the DFT code, with the learned potential PET-MAD choosing the steps (2 atoms): 11 s on 8 vCPUs (AMD EPYC).", "r²SCAN+rVV10 single point of a molecule in the DFT code, with a search for lower electronic states (2 atoms): 13 s on 8 vCPUs (AMD EPYC).", "relaxations with the learned potential PET-MAD and D3(BJ) (62 atoms): 57 s on 8 vCPUs (Intel Xeon).", "search for the step's paths with the learned potential PET-MAD and D3(BJ), 2 runs (64 atoms): 1,281 to 1,650 s each on 16 vCPUs (AMD EPYC).", "starts for a second search with the learned potential PET-MAD and D3(BJ), 2 runs (64 atoms): 79 to 93 s each on 8 vCPUs (Intel Xeon).", "searches for saddles and their ends with a learned potential, and not DFT, 2 runs (64 atoms): 110 to 139 s each on one shared H100.", "single points on a second search's paths with the learned potential PET-MAD and D3(BJ), 2 runs (64 atoms): 33 to 36 s each on 4 vCPUs (AMD EPYC, Intel Xeon).", "r²SCAN+rVV10 search for saddles and their ends in the DFT code, with the learned potential PET-MAD choosing the steps, 2 runs (64 atoms): 2,506 to 6,881 s each on 16 vCPUs (Intel Xeon).", "rev-vdW-DF2 single point, with a search for lower electronic states, 3 runs (62 to 64 atoms): 59 to 134 s each on 16 vCPUs (AMD EPYC, AMD EPYC 9755, Intel Xeon).", "RPBE single point, with a search for lower electronic states, 3 runs (62 to 64 atoms): 108 to 163 s each on 16 vCPUs (AMD EPYC 9755, Intel Xeon).", "HSE06-D3(BJ) single point, with a search for lower electronic states, 3 runs (62 to 64 atoms): 18 s each on one H100.", "ωB97M-V single point, with a search for lower electronic states, 3 runs (62 to 64 atoms): 53 to 58 s each on one H100.", "rev-vdW-DF2 single point of a molecule in the DFT code, with a search for lower electronic states (2 atoms): 11 s on 8 vCPUs (AMD EPYC).", "RPBE single point of a molecule in the DFT code, with a search for lower electronic states (2 atoms): 6 s on 8 vCPUs (AMD EPYC).", "HSE06-D3(BJ) single point of a molecule in the DFT code, with a search for lower electronic states (2 atoms): 15 s on 8 vCPUs (AMD EPYC).", "ωB97M-V single point of a molecule in the DFT code, with a search for lower electronic states (2 atoms): 37 s on 8 vCPUs (AMD EPYC).", "r²SCAN+rVV10 force constants by finite differences in the DFT code, 2 runs (62 to 64 atoms): 593 to 616 s each on 16 vCPUs (AMD EPYC, Intel Xeon).", "r²SCAN+rVV10 force constants by finite differences in the DFT code (2 atoms): 19 s on 8 vCPUs (AMD EPYC)."]}